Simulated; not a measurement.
{"material": "amorphous Si oxynitride with 38% N", "nominal_atomic_percent": {"N": 23.82, "O": 38.87, "Si": 37.3}, "how_its_cells_were_made": "The learned potential PET-MAD-S 1.6 cooled 6 melts of about 100 atoms (starting temperature 3600 to 4400 K) at 80 to 98 K/ps, with its pressure corrected to DFT's, to 45% of their starting temperature, and then to 300 K in a few ps. VASP, in r²SCAN+rVV10 without spin, then relaxed each glass's atoms and volume at 0 K. Springs kept the hot anions from pairing. So fast a quench leaves more disorder than a real glass has, and the composition may really crystallise or unmix.", "cell": "Number 5 of 6. One cell's values scatter about the glass's.", "atoms_in_the_cell": {"N": 24, "O": 40, "Si": 38}, "structure": {"method": "A learned potential's quench, last relaxed in r²SCAN+rVV10 by our DFT code.", "cubic_cell_side_angstrom": 11.337, "positions_angstrom": {"N": [[6.74, 0.58, 9.38], [9.9, 3.49, 9.62], [5.78, 2.24, 11.28], [7.94, 9.01, 3.26], [8.66, 5.54, 11.06], [3.64, 0.83, 1.25], [6.19, 8.59, 5.67], [0.45, 3.46, 7.15], [6.22, 1.8, 2.42], [2.23, 8.33, 9.77], [10.52, 10.61, 7.13], [11.23, 2.76, 0.53], [5.06, 1.93, 8.36], [5.67, 2.71, 5.41], [10.75, 9.75, 9.65], [10.67, 2.45, 2.91], [1.22, 0.54, 2.21], [1.29, 9.47, 0.36], [6.01, 10.85, 0.6], [9.41, 5.26, 8.07], [6.37, 9.24, 10.04], [8.51, 2.26, 0.43], [6.38, 5.75, 5.45], [1.45, 0.53, 5.98]], "O": [[10.15, 1.04, 9.91], [3.94, 10.71, 9.09], [1.08, 1.11, 8.3], [2.67, 5.59, 2.92], [8.1, 2.23, 4.22], [11.01, 7.29, 10.63], [2.56, 2.9, 2.89], [7.21, 3.63, 9.36], [10.89, 5.84, 6.02], [0.41, 5.15, 1.86], [1.72, 9.73, 4.21], [3.98, 4.49, 4.64], [11.08, 9.59, 2.52], [10.46, 7.87, 7.68], [10.1, 3.47, 5.21], [6.65, 7.32, 7.96], [5.65, 10.77, 7.14], [6.85, 4.24, 1.39], [3.78, 10.14, 5.55], [1.32, 4.26, 4.72], [1.75, 9.85, 7.77], [2.11, 7.07, 0.97], [8.59, 7.62, 9.65], [8.3, 10.34, 5.56], [4.08, 8.82, 0.45], [10.61, 9.22, 4.94], [8.5, 7.19, 6.16], [9.07, 8.02, 0.91], [6.41, 8.14, 1.18], [10.73, 0.0, 0.78], [8.31, 9.49, 8.16], [4.1, 8.61, 7.6], [3.05, 2.48, 6.7], [10.13, 0.69, 4.81], [9.36, 4.51, 2.12], [8.57, 10.52, 11.0], [3.24, 0.67, 3.97], [7.77, 6.4, 2.35], [4.8, 4.31, 7.11], [0.76, 7.38, 3.35]], "Si": [[6.51, 2.19, 4.03], [2.53, 10.96, 4.94], [9.86, 2.36, 10.86], [5.31, 4.56, 5.57], [0.05, 4.33, 5.67], [10.56, 3.96, 8.21], [2.6, 8.38, 0.15], [2.78, 1.29, 2.53], [4.65, 2.72, 6.94], [7.8, 7.98, 2.0], [9.73, 2.18, 4.28], [10.78, 3.85, 1.84], [6.27, 2.25, 9.65], [5.63, 9.21, 0.29], [8.55, 4.58, 9.59], [9.39, 7.13, 10.94], [7.04, 10.79, 10.57], [0.64, 10.44, 1.53], [5.22, 0.99, 1.06], [7.35, 8.39, 8.95], [0.39, 8.9, 3.82], [0.81, 11.09, 7.38], [0.55, 8.66, 10.31], [4.93, 9.47, 6.46], [8.12, 5.19, 1.37], [5.27, 0.21, 8.5], [6.83, 7.04, 6.32], [1.56, 1.99, 6.99], [7.45, 9.24, 4.74], [9.9, 10.59, 5.53], [9.93, 9.36, 8.15], [2.68, 4.24, 3.78], [1.44, 6.35, 2.26], [11.3, 1.5, 1.67], [3.06, 9.36, 8.62], [10.03, 10.97, 10.61], [7.03, 2.66, 1.04], [9.76, 6.58, 6.97]]}}, "density": {"method": "The volume that VASP's r²SCAN+rVV10 gave after the learned potential's quench.", "known_error": "It was 4% from the measured density (root mean square) in 45 oxide glasses and dense films.", "caution": "Some of these results are doubtful; see the notes after them.", "g_per_cm3": 2.33, "notes_on_the_results": {"caution": ["In this cell, 7.7% of the volume lies over 2.2 Å from any atom, where another cell of this glass has 0%. Such holes can put the density, the conductivity and the dielectric constants far under a dense film's."]}}, "thermal_conductivity": {"method": "Calculated by the harmonic theory of Allen and Feldman, in r²SCAN+rVV10 without spin, by our plane-wave PAW DFT code. That relaxed the cell's atoms again at its volume, to 0.003 eV/Å, and found its force constants by perturbation theory, at 500 eV and Γ. They were interpolated to 4×4×4 wavevectors, with the long-ranged forces of the Born charges. A mode's diffusivity sums its couplings to the others by the heat flux, and we gave that sum's delta function a Gaussian's standard deviation of 1.6 meV, which is four spacings of the lower half of the modes. The modes have Bose–Einstein statistics, and the structure is frozen at every temperature. Anharmonicity, the long free paths of sound waves, any electrons' heat and a film's interfaces are left out.", "known_error": "It usually reads low, and it failed its check on films. For about 55 bulk oxide glasses at room temperature, it gave a median 0.8 of the measured value, and 0.65 to 1.1 for eight in ten. About a quarter of those were measured as diffusivities, which we multiplied by our own heat capacities. For 19 oxide and nitride films the median was 0.8 too, but that range was 0.5 to 1.6, and it predicted the changes between one laboratory's films no better than assuming none. In–Zn and In–Ga–Zn oxides read 0.45 to 0.75, and no oxide of Hf or Zr could be checked. Other temperatures are nearly unchecked, and the cold values can be much lower still, as Si₃N₄'s was at 100 K.", "at_300_k_w_per_m_k": 0.977, "along_x_y_and_z_at_300_k_w_per_m_k": [0.979, 1.08, 0.873], "by_temperature_w_per_m_k": {"100 K": 0.432, "150 K": 0.638, "200 K": 0.786, "250 K": 0.895, "300 K": 0.977, "400 K": 1.09, "500 K": 1.16, "600 K": 1.2}}, "dielectric_response": {"method": "Perturbation theory in r²SCAN+rVV10 by our DFT code, on a shifted 2×2×2 mesh, with the ions' part from the harmonic modes at Γ. One soft mode can dominate that part in a cell.", "known_error": "These weren't themselves checked against measurements. In 356 oxide cells both constants were a median 2% above those of a method in VASP, whose static constant erred by about 25% against measured oxides. That one was 1.6 to 1.8 times too high for five of nine films with much La or Zr, and only 0.4 to 0.6 of the four highest measured constants, those of Nb₂O₅, SrTa₂O₆, LaLuO₃ and a bismuth borate.", "electronic_dielectric_constant": 2.66, "static_dielectric_constant": 5.01, "mean_born_charges_e": {"N": -2.05, "O": -1.77, "Si": 3.16}}, "run_times": ["r²SCAN+rVV10 relaxation, perturbation theory with a field and Allen–Feldman sums in our DFT code (102 atoms): 408 s on 16 vCPUs (AMD EPYC)."]}